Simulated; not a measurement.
{"formula": "Ba8Bi4O17", "space_group": "P1", "property": "refractive index and optical absorption", "method": {"name": "r²SCAN by independent particles, moved to HSE06's gap, without excitons, local fields, phonons or spin–orbit coupling", "program": "dft", "known_error": "In our tests on 54 crystals with direct gaps over 1.2 eV, it missed the refractive index measured below the gap by 3% on average, while Abbe numbers were about a quarter too high, and absorption near the edge was often only half the measured."}, "notes": ["If p, d or f levels of Bi form a band edge, spin–orbit coupling mixes them, which can brighten a weak or forbidden transition, though not one that parity forbids, and can shrink the spread between polarisations.", "The onsets share the error of HSE06's gap. In our tests on 150 semiconductors to which it gave 1 to 4 eV, HSE06 missed the measured gap by 0.3 eV on average, and was up to about 1 eV too narrow in ionic ones.", "Coordinates of k are in the reciprocal axes of the conventional cell.", "The remaining notes are on the crystal's structure and ground state.", "The gap in r²SCAN is typically 20 to 30% too narrow, by our tests."], "values": {"refractive_index_at_long_wavelengths": 2.14, "electronic_permittivity": 4.58, "refractive_index_at_589_nm": 2.34, "refractive_index_at_589_nm_by_polarisation": {"nearly perpendicular to the ab plane": 2.22, "nearly perpendicular to the ac plane": 2.4, "at 9° from a": 2.41}, "birefringence_at_long_wavelengths": 0.083, "birefringence_at_589_nm": 0.18, "abbe_number": null, "onset_of_direct_absorption_at_1_per_μm_eV": 2.48, "onset_above_band_gap_eV": 0.79, "onset_of_direct_absorption_at_10_per_μm_eV": 2.54, "direct_absorption_at_589_nm_per_μm": 0, "efficiency_of_an_ideal_solar_cell_0.5_μm_thick_by_direct_absorption_percent": 9.1}, "structure": {"cell": {"a": 6.281, "b": 6.312, "c": 14.055, "alpha": 102.6, "beta": 102.38, "gamma": 90.25}, "sites": [["Ba", "1a", 0, 0, 0], ["Ba", "1a", 0.0845, 0.6147, 0.1698], ["Ba", "1a", 0.1819, 0.2287, 0.321], ["Ba", "1a", 0.3598, 0.3812, 0.6905], ["Ba", "1a", 0.5073, 0.495, 0.0008], ["Ba", "1a", 0.6472, 0.7251, 0.3207], ["Ba", "1a", 0.7621, 0.3086, 0.4933], ["Ba", "1a", 0.8612, 0.9127, 0.6879], ["Bi", "1a", 0.2684, 0.805, 0.5044], ["Bi", "1a", 0.428, 0.9435, 0.8431], ["Bi", "1a", 0.5946, 0.1034, 0.1624], ["Bi", "1a", 0.9259, 0.4489, 0.8368], ["O", "1a", -0.0025, 0.5995, 0.4333], ["O", "1a", 0.0754, 0.0514, 0.5573], ["O", "1a", 0.0698, 0.5409, 0.987], ["O", "1a", 0.13, 0.6917, 0.8062], ["O", "1a", 0.1727, 0.2149, 0.8156], ["O", "1a", 0.3296, 0.9337, 0.1832], ["O", "1a", 0.4195, 0.3858, 0.1864], ["O", "1a", 0.4231, 0.7881, 0.6467], ["O", "1a", 0.4311, 0.0451, -0.0017], ["O", "1a", 0.4246, 0.0112, 0.4426], ["O", "1a", 0.4478, 0.5578, 0.4385], ["O", "1a", 0.6736, 0.6756, 0.8588], ["O", "1a", 0.7157, 0.1924, 0.8548], ["O", "1a", 0.7522, 0.8179, 0.1253], ["O", "1a", 0.7617, 0.1308, 0.3125], ["O", "1a", 0.783, 0.3551, 0.6841], ["O", "1a", 0.8417, 0.2823, 0.1337]], "relaxed_in": "r²SCAN", "starting_structure": "a calculated one from the Alexandria database"}, "ground_state": {"method": "r²SCAN", "program": "dft", "energy_above_hull_meV_per_atom": 12, "magnetic_order": "none"}, "notes_on_the_results": {"notes": ["Every transition is moved up by 0.65 eV, which makes the least direct gap 2.34 eV, as in HSE06. The band gap in HSE06 is 1.68 eV, and without phonons nothing is absorbed between the two.", "The transition across r²SCAN's least direct gap, at the zone-boundary point k = (0.5, 0.5, −0.5), is weak: its Kane energy 2|p|²/m is 0.15 eV, as a mean over polarisations. The first transition at that point whose mean Kane energy is 1 eV or more lies 2.78 eV higher.", "Some polarisation reaches 1 per μm at 2.35 eV, and at 2.50 eV all of them do, a spread of 0.16 eV. The first polarisation lies at 22° from c and the last at 33° from b, 66° apart.", "Up to 9 eV, the mean ε₂, smoothed, has peaks of 3.1 at 2.7 eV, 3.1 at 4.2 eV and 5.2 at 6.7 eV.", "The mean index rises by 0.7438 from 656 to 486 nm, for an Abbe number of 1.8, which doesn't count, since the crystal absorbs at or near those wavelengths.", "Sunlight (AM1.5G) offers 23.0 mA/cm² above the band gap of 1.68 eV, of which a film 500 nm thick on a mirror, with no reflection at its front, absorbs 7.3 by direct transitions. With only the radiative loss of a perfect absorber with that gap, a film's efficiency would be 9.1%. With so indirect a gap a real film also absorbs with a phonon's help, as silicon does, and could be far more efficient.", "Spin–orbit coupling, which is left out, narrows the band gap by 0.08 eV, but hardly changes the least direct one."]}, "run_times": {"this_property": ["HSE06 single point with band energies (29 atoms, 24 k-points, bands at 4 k-points): 79 s on 32 vCPUs (AMD EPYC).", "r²SCAN single point with independent-particle optics, 2 runs (29 atoms, 40 k-points): 52 s (1 k-point for the optics, 85 empty bands) and 43 min (145 empty bands) on 16 vCPUs (AMD EPYC).", "Together these used 12 vCPU-hours."]}}